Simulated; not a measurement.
{"formula": "Fe2OsCl8", "space_group": "P-1", "property": "Bader charges", "method": {"name": "r²SCAN+U+rVV10 (U = 2.5 eV on Fe), with Bader's analysis of the density", "program": "our DFT code", "known_error": "In our tests on over 100 crystals, our DFT code's and VASP's mean charges of an element differed by 0.01 e in the median, and by about 0.3 e at most, in perchlorates, where our DFT code's match a calculation with all the electrons."}, "notes": ["Sites are numbered by element in the order of the structure's list, and are given only where an element's atoms differ by 0.05 e or more.", "A Bader charge is not an oxidation state: in a salt it's usually smaller, and in an alloy it also counts how the atoms share the space.", "Our own script averages the atoms' charges, and gives any maximum of the density on a bond between two like atoms of a non-metal or metalloid to those atoms.", "The values leave out spin–orbit coupling.", "The remaining notes are on the crystal's structure and ground state.", "r²SCAN+U+rVV10 can choose the wrong magnetic order, or give one to a crystal that really has none."], "caution": "The crystal's structure or ground state is in some doubt; see the notes after the results.", "values": {"mean_charges_e": {"Fe": 1.35, "Os": 1.5, "Cl": -0.52}, "charges_of_unlike_sites_e": {"Cl1": -0.45, "Cl2": -0.48, "Cl3": -0.52, "Cl4": -0.65}, "mean_basin_volumes_Å3": {"Fe": 10.9, "Os": 13.7, "Cl": 27.1}}, "structure": {"cell": {"a": 6.166, "b": 6.698, "c": 6.841, "alpha": 116.53, "beta": 91.05, "gamma": 90.45}, "sites": [["Fe", "2i", 0.4846, 0.7271, 0.725], ["Os", "1a", 0, 0, 0], ["Cl", "2i", 0.1579, 0.1169, 0.3415], ["Cl", "2i", 0.1633, 0.6506, 0.8833], ["Cl", "2i", 0.3165, 0.1176, 0.8881], ["Cl", "2i", 0.3617, 0.6336, 0.3699]], "relaxed_in": "r²SCAN+U+rVV10 (U = 2.5 eV on Fe)", "starting_structure": "a calculated one from the Alexandria database"}, "ground_state": {"method": "r²SCAN+U+rVV10", "program": "our DFT code", "energy_above_hull_meV_per_atom": 25, "magnetic_order": "antiferromagnetic"}, "notes_on_the_results": {"notes": ["The remaining notes are on the crystal's structure and ground state.", "The crystal's relaxation began in space group C2/m with 11 atoms in the primitive cell, and didn't keep that symmetry.", "The crystal has moments on Os, which has no U, and in our tests on such compounds the gap in r²SCAN+U+rVV10 was typically a third of HSE06's.", "The ground state leaves out spin–orbit coupling, which is strong on Os, and can change or remove the moments, and with them the order and any gap.", "A further run with spin–orbit coupling ended with markedly other moments than the ground state's, which may or may not be the coupling's doing."]}, "run_times": {"this_property": ["Our DFT code, r²SCAN+U+rVV10 single point with Bader charges (22 atoms, 90 k-points, spin-polarised): 3.0 min on 16 vCPUs (Intel Xeon)."]}}